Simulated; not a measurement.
{"formula": "TiWO4", "space_group": "Cmmm", "property": "surface energy and band edges", "of": {"face": "(1 1 1)", "termination": "2 O, with TiW at 0.76 Å beneath it as cut"}, "method": {"name": "r²SCAN+U (U = 1.4 eV on Ti and 3 eV on W) on a slab, with HSE06 for the band edges that are marked so", "program": "dft", "known_error": "Magnets with a gap are untested, and on ten faces of other crystals ionisation energies were on average 0.8 eV too low in r²SCAN and 0.4 eV off in HSE06, and up to 1.7 and 1.1 too low. No slab in those tests had a U."}, "notes": ["The slab was started in the crystal's magnetic order, and no other was tried at the face.", "The moments are sizes, for each element's outermost atoms, however deep those lie. Each is within a sphere whose radius is about 0.4 of its atom's shortest bond, so a change in that bond at the face changes the value by that alone.", "The cut breaks 7.7 Ti–O (1.98 Å) and 7.7 W–O (2.06 Å) bonds per nm², for the two new faces together.", "The slab is bare and stoichiometric. A learned potential (PET-OMat) chose its cut and starting positions, from which r²SCAN+U relaxed it, with its middle held. A reconstruction may have been missed.", "The values leave out spin–orbit coupling.", "The remaining notes are on the crystal's structure and ground state.", "The gap in r²SCAN+U may be too narrow, but a U on Mo or W can also open a gap in a crystal that is really a metal.", "The magnetic orders were compared without spin–orbit coupling, which is strong on W, and can change which is lowest.", "r²SCAN+U can choose the wrong magnetic order, or give one to a crystal that really has none."], "caution": "Some of these results are doubtful; see the notes after them.", "values": {"surface_energy_J_per_m2": 1.38, "ionisation_energy_eV": 5.0, "electron_affinity_eV": 4.34, "ionisation_energy_hse06_eV": 4.65, "electron_affinity_hse06_eV": 4.34, "gap_at_face_eV": 0.66, "tensile_surface_stress_averaged_over_directions_N_per_m": 0.8, "outer_atoms_move_out_from_slab_middle_A": {"O": {"least": -0.16, "greatest": 0.08}}, "moment_within_spheres_of_topmost_atoms_μB": {"W": 0.67}, "their_moment_within_spheres_in_the_crystal_μB": {"W": 0.87}}, "structure": {"cell": {"a": 6.565, "b": 6.678, "c": 3.023}, "sites": [["Ti", "2a", 0, 0, 0], ["W", "2c", 0.5, 0, 0.5], ["O", "4h", 0.195, 0, 0.5], ["O", "4i", 0, 0.2913, 0]], "relaxed_in": "r²SCAN+U (U = 1.4 eV on Ti and 3 eV on W)", "starting_structure": "a calculated one from the Alexandria database", "slab": {"atoms": 168, "thickness_A": 17.8, "surface_cell": {"a": 7.33, "b": 14.46, "gamma": 99.9}}}, "ground_state": {"method": "r²SCAN+U", "program": "dft", "energy_above_hull_meV_per_atom": 19, "magnetic_order": "antiferromagnetic"}, "notes_on_the_results": {"notes": ["In HSE06 the crystal and the slab may have their open shells in different states, so its band edges are less sure.", "In the slab's middle, the orbitals that have a U started from the crystal's own filling. Near its faces they went on from a thinner slab's, which had started from that too. The free atoms were slightly shaken. Some or all of the outer W ions ended in another filling than the crystal's. The outer ions' other fillings weren't searched, and one may lie lower.", "The remaining notes are on the crystal's structure and ground state.", "Another structure of this formula, one from the Materials Project in space group P2/m, lies 6 meV per atom below the crystal.", "In rougher runs, whose k-points may differ, another magnetic order lies only 2.3 meV per W above the one that is given, and has a gap in r²SCAN+U that is about 0.4 eV narrower.", "Against the structure on which the magnetic orders were first compared, the lowest one's relaxation strains the crystal by up to 2.9% and shifts atoms by up to 0.04 Å.", "A U works against bonds between atoms of Mo or W, and favours moments in their place. In this crystal, atoms of Mo or W have moments, and their polyhedra share edges or faces. Not all such neighbours really bond. But if these do, their moments, their couplings and the gap may be false, and a form with shorter bonds may be more stable. An oxide may also seem much more stable than it is: of 36 with such moments, the U lowered the energy above the hull in 28, and by over 100 meV per atom in 11."]}, "run_times": {"this_property": ["The learned potential PET-OMat, first guess at the structure, which DFT may not use (24 atoms): 8 s on 4 vCPUs (AMD EPYC).", "The learned potential PET-OMat, screening and relaxations of candidate slabs, 5 runs: from 14 s (at most 96 atoms) to 10 min (at most 200 atoms, 9 faces) on 16 vCPUs (AMD EPYC), summing to 21 min.", "r²SCAN+U relaxation in a fixed cell, 8 runs (spin-polarised): from 2.4 min (24 atoms, 112 k-points, 9 steps) to 16 min (168 atoms, 8 k-points, cell with vacuum, 8 steps) on 16 vCPUs (AMD EPYC), summing to 57 min.", "r²SCAN+U single point, 9 runs (spin-polarised): from 15 s (24 atoms, 150 k-points) to 4.7 min (168 atoms, 8 k-points, cell with vacuum) on 16 vCPUs (AMD EPYC), summing to 19 min.", "r²SCAN+U single point with band energies, 2 runs (spin-polarised): 14 s (24 atoms, 90 k-points, bands at 1 k-point) and 13 min (168 atoms, 8 k-points, bands at 17 k-points, cell with vacuum) on 16 vCPUs (AMD EPYC).", "r²SCAN+U single point with band energies (24 atoms, 36 k-points, bands at 1 k-point, spin-polarised): 16 s on 4 vCPUs (AMD EPYC).", "HSE06 single point with band energies, 2 runs (24 atoms, 36 k-points, spin-polarised): 68 s (bands at 3 k-points) and 70 s (bands at 4 k-points) on 16 vCPUs (AMD EPYC).", "PBEsol+U single point, 2 runs (24 atoms, 3×3×3 k-mesh, spin-polarised): 12 to 21 s each on 4 vCPUs (AMD EPYC).", "PBEsol+U search for the lowest filling of the orbitals (24 atoms, 3×3×3 k-mesh, spin-polarised, light settings): 50 s on 4 vCPUs (AMD EPYC).", "HSE06 single point (120 atoms, 6 k-points, spin-polarised, cell with vacuum): 5.9 h on 32 vCPUs (Intel Xeon).", "Together these used 220 vCPU-hours.", "These runs were for 3 cuts of its faces together."]}}